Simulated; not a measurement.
{"formula": "Sr3Al2P4", "space_group": "C2/c", "property": "surface energy and band edges", "of": {"face": "(0 0 1)", "terminations": ["Sr, with AlP at 1.14 Å beneath it as cut", "AlP, with Sr at 0.25 Å beneath it as cut"]}, "method": {"name": "r²SCAN on a slab", "program": "dft"}, "notes": ["The cut breaks 10.4 Sr–P (3.03 to 3.50 Å) and 3.0 Al–P (2.38 Å) bonds per nm², for the two new faces together.", "The slab's two sides differ, so its energy and stress are their means, and any pair of numbers is in the order of the terminations.", "The slab is bare and stoichiometric. A learned potential (PET-OMat) chose its cut.", "The remaining notes are on the crystal's structure and ground state.", "The gap in r²SCAN is typically 20 to 30% too narrow, by our tests."], "caution": "Some of these results are doubtful; see the notes after them.", "structure": {"cell": {"a": 13.199, "b": 10.184, "c": 6.682, "beta": 91.21}, "sites": [["Sr", "4e", 0, 0.0983, 0.25], ["Sr", "8f", 0.1226, 0.3692, 0.5427], ["Al", "8f", 0.2051, 0.1231, 0.9197], ["P", "8f", 0.1186, 0.3225, 0.0237], ["P", "8f", 0.1608, 0.0789, 0.5789]], "relaxed_in": "r²SCAN", "starting_structure": "a calculated one from the Materials Project", "slab": {"atoms": 54, "thickness_A": 20.0, "surface_cell": {"a": 8.34, "b": 8.34, "gamma": 104.7}}}, "values": {"mean_surface_energy_J_per_m2": null, "ionisation_energy_eV": null, "electron_affinity_eV": null}, "ground_state": {"method": "r²SCAN", "program": "dft", "energy_above_hull_meV_per_atom": 0, "magnetic_order": "none"}, "notes_on_the_results": {"notes": ["As cut, the slab has an electric field inside, from a polar cut or from charge that passes between its sides, and it wasn't relaxed. Another termination of this face needn't have one. Such a field tilts a slab's levels, and makes its energy depend on its thickness. So its figures are unreliable, and none is given as a value.", "The remaining notes are on the crystal's structure and ground state.", "Learned potentials relaxed some other structures of this formula and put them higher, and DFT didn't calculate them, so one may still be lower."], "on_the_method": {"known_error": "None applies, since it gives no value."}}, "run_times": {"this_property": ["The learned potential PET-OMat, first guess at the structure, which DFT may not use (18 atoms): 8 s on 4 vCPUs (AMD EPYC).", "The learned potential PET-OMat, screening and relaxations of candidate slabs, 3 runs (at most 128 atoms): from 76 s (1 face) to 4.7 min (14 faces) on 16 vCPUs, summing to 8.8 min.", "r²SCAN relaxation in a fixed cell, 8 runs (cell with vacuum): from 17 s (36 atoms, 6 k-points, 5 steps) to 94 s (108 atoms, 4 k-points, 5 steps) on 16 vCPUs (AMD EPYC), summing to 5.8 min.", "r²SCAN single point, 17 runs: from 13 s (36 atoms, 9 k-points, cell with vacuum) to 5.9 min (108 atoms, 28 k-points, cell with vacuum) on 16 vCPUs (AMD EPYC), summing to 21 min.", "r²SCAN single point, 5 runs: from 14 s (18 atoms, 3×3×3 k-mesh) to 34 s (36 atoms, 4 k-points, cell with vacuum) on 4 vCPUs (AMD EPYC), summing to 2.1 min.", "r²SCAN single point with band energies, 4 runs (cell with vacuum): from 47 s (54 atoms, 9 k-points, bands at 20 k-points) to 4.4 min (108 atoms, 6 k-points, bands at 17 k-points) on 16 vCPUs (AMD EPYC), summing to 8.9 min.", "r²SCAN single point with band energies, 2 runs (18 atoms, bands at 1 k-point): 11 s (36 k-points) and 14 s (16 k-points) on 4 vCPUs (AMD EPYC).", "HSE06 single point (18 atoms, 36 k-points): 15 s on 32 vCPUs (AMD EPYC).", "HSE06 single point (72 atoms, 2 k-points, cell with vacuum): 22 min on 32 vCPUs (AMD EPYC).", "HSE06 single point, 3 runs (cell with vacuum): from 4.8 min to 15 min (both of those: 36 atoms, 4 k-points) on 16 vCPUs (AMD EPYC), summing to 33 min.", "Together these used 33 vCPU-hours.", "These runs were for 5 cuts of its faces together."]}}